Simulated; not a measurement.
{"formula": "RbK2Al3F12", "space_group": "R-3m", "property": "refractive index and optical absorption", "method": {"name": "r²SCAN by independent particles, moved to HSE06's gap, without excitons, local fields, phonons or spin–orbit coupling", "program": "dft", "known_error": "In our tests on 54 crystals with direct gaps over 1.2 eV, it missed the refractive index measured below the gap by 3% on average, while Abbe numbers were about a quarter too high, and absorption near the edge was often only half the measured."}, "notes": ["The onsets rest on HSE06's gap, which is too narrow in such halides, and leave out excitons, which lower a real edge and so take back part of that error. In our tests on five, that gap lay from 1.5 eV under the measured edge of absorption to 0.3 above it.", "The remaining notes are on the crystal's structure and ground state.", "The gap of a halide in r²SCAN is typically 25 to 35% too narrow, by our tests."], "values": {"refractive_index_at_long_wavelengths": 1.37, "electronic_permittivity": 1.89, "refractive_index_at_589_nm": 1.38, "birefringence_at_long_wavelengths": 0.002, "birefringence_at_589_nm": 0.002, "abbe_number": 130, "onset_of_direct_absorption_at_1_per_μm_eV": 8.97, "onset_above_band_gap_eV": 0.04, "onset_of_direct_absorption_at_10_per_μm_eV": 10.46, "direct_absorption_at_589_nm_per_μm": 0, "efficiency_of_an_ideal_solar_cell_0.5_μm_thick_by_direct_absorption_percent": 0.0}, "structure": {"cell": {"a": 7.041, "c": 17.874}, "sites": [["Rb", "3a", 0, 0, 0], ["K", "6c", 0, 0, 0.3732], ["Al", "9d", 0.5, 0, 0.5], ["F", "18h", 0.1253, 0.8747, 0.1508], ["F", "18h", 0.1385, 0.8615, 0.7377]], "relaxed_in": "r²SCAN", "starting_structure": "a calculated one from the Alexandria database"}, "ground_state": {"method": "r²SCAN", "program": "dft", "energy_above_hull_meV_per_atom": 32, "magnetic_order": "none"}, "notes_on_the_results": {"notes": ["Every transition is moved up by 1.30 eV, which makes the least direct gap 8.93 eV, as in HSE06. That is also its band gap.", "The transition across r²SCAN's least direct gap, at Γ, is allowed: its Kane energy 2|p|²/m is 2.08 eV, as a mean over polarisations (3.1 across c and 0.00 along c). That is summed over the 2 transitions within about 0.03 eV of the lowest.", "Some polarisation reaches 1 per μm at 8.95 eV, and at 9.62 eV all of them do, a spread of 0.67 eV. By axis, it is first reached at 8.95 eV across c and 9.62 eV along c.", "Up to 16 eV, the mean ε₂, smoothed by 0.1 eV, has a peak of 1.1 at 13.1 eV."]}, "run_times": {"this_property": ["HSE06 single point with band energies (18 atoms, 3×3×3 k-mesh, bands at 3 k-points): 26 s on 16 vCPUs (Intel Xeon).", "r²SCAN single point with independent-particle optics (18 atoms, 4×4×4 k-mesh, 127 bands, k·p interpolation between the k-points): 59 s on 4 vCPUs (Intel Xeon).", "r²SCAN single point with independent-particle optics (18 atoms, 4×4×4 k-mesh, 1 k-point for the optics, 45 empty bands): 18 s on 4 vCPUs (Intel Xeon).", "Together these used 12 vCPU-minutes."]}}